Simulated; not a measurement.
{"formula": "Zr3Au4Ge2", "space_group": "P-62m", "property": "band gap", "method": {"name": "HSE06, without phonons or spin–orbit coupling", "program": "dft", "known_error": "In our tests HSE06 closed several narrow gaps, of up to 0.3 eV, and an optical one of 0.75 eV. A zero can also be false where the real crystal has a lower symmetry."}, "values": {"band_gap_eV": 0.0, "band_gap_with_spin_orbit_eV": null}, "structure": {"cell": {"a": 6.981, "c": 3.963}, "sites": [["Zr", "3f", 0.4052, 0, 0], ["Au", "1a", 0, 0, 0], ["Au", "3g", 0.7247, 0, 0.5], ["Ge", "2d", "1/3", "2/3", 0.5]], "relaxed_in": "r²SCAN", "starting_structure": "a guess, made by putting other elements into another crystal's structure, and relaxing or resizing it with learned potentials"}, "ground_state": {"method": "r²SCAN", "program": "dft", "energy_above_hull_meV_per_atom": 44, "band_gap_eV": 0.0, "band_gap_with_spin_orbit_eV": 0.0, "magnetic_order": "none"}, "notes_on_the_results": {"notes": ["HSE06 with spin–orbit coupling wasn't run, since so plain a metal would have no gap with it either."]}, "run_times": {"this_property": ["HSE06 single point with band energies (9 atoms, 112 k-points, bands at 6 k-points): 40 s on 16 vCPUs (AMD EPYC)."]}}